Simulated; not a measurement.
{"formula": "Ca3Co2Si4O14", "space_group": "Cm", "property": "band gap", "method": {"name": "HSE06, without phonons or spin–orbit coupling", "program": "dft", "known_error": "In our tests on 44 magnetic insulators of 3d metals, HSE06 missed the measured gap, mostly an edge of absorption, by 0.7 eV on average, and was usually too wide."}, "notes": ["Excitations within a partly filled d shell can absorb light far below this gap.", "Coordinates of k are in the reciprocal axes of the conventional cell.", "The remaining notes are on the crystal's structure and ground state.", "r²SCAN+U can choose the wrong magnetic order, or give one to a crystal that really has none."], "structure": {"cell": {"a": 11.139, "b": 10.932, "c": 5.07, "beta": 91.44}, "sites": [["Ca", "2a", 0, 0, 0], ["Ca", "4b", 0.1466, 0.3336, 0.9909], ["Co", "4b", 0.3988, 0.2514, 0.4978], ["Si", "2a", 0.5244, 0, 0.4621], ["Si", "2a", 0.7985, 0, 0.4302], ["Si", "4b", 0.1442, 0.1414, 0.5393], ["O", "2a", 0.1556, 0, 0.6465], ["O", "2a", 0.5484, 0, 0.7717], ["O", "2a", 0.6579, 0, 0.3141], ["O", "2a", 0.8147, 0, 0.7412], ["O", "4b", 0.0292, 0.1932, 0.7087], ["O", "4b", 0.1238, 0.1521, 0.2301], ["O", "4b", 0.2558, 0.2215, 0.6645], ["O", "4b", 0.353, 0.3813, 0.2746], ["O", "4b", 0.4645, 0.1217, 0.33]], "relaxed_in": "r²SCAN+U (U = 2.3 eV on Co)", "starting_structure": "a calculated one from the Materials Project"}, "values": {"band_gap_eV": 3.34, "gap_type": "indirect", "valence_top_at": "zone-boundary point k = (1, 0, −0.5)", "conduction_bottom_at": "zone-boundary point k = (0, 0, 0.5)", "least_direct_gap_eV": 3.38, "least_direct_gap_at": "zone-boundary point k = (0, 0, 0.5)", "sizes_of_the_largest_moments_within_atomic_spheres_μB": {"Co": 2.95, "O": 0.17}}, "ground_state": {"method": "r²SCAN+U", "program": "dft", "energy_above_hull_meV_per_atom": 81, "band_gap_eV": 1.95, "magnetic_order": "antiferromagnetic"}, "run_times": {"this_property": ["HSE06 single point with band energies (23 atoms, 30 k-points, bands at 4 k-points, spin-polarised): 84 s on 16 vCPUs (AMD EPYC)."]}}